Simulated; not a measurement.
{"formula": "Ni4AuIn", "space_group": "F-43m", "property": "electric field gradients and quadrupole couplings", "method": {"name": "r²SCAN", "program": "our DFT code", "known_error": "In our tests on 74 crystals, none a known magnet or with a U, 83 quadrupole couplings lay typically 10% from the measured ones, but small ones can be far off, and in four salts with nearly degenerate d orbitals Fe's Mössbauer splittings were mostly 1.6 to 3 times too large."}, "notes": ["The gradients are for atoms at rest. Vzz is the tensor's principal value of largest size. A coupling is the size of eQVzz/h, for the isotope's tabulated quadrupole moment Q (Stone, IAEA, INDC(NDS)-0833, 2021).", "Spin–orbit coupling is left out, which can move the gradients at and beside Au and In. In our tests it moved some heavy elements' by next to nothing, and Bi's in Bi₂Se₃ by over half.", "The gradient at Ni is less sure than the known error says. In our repeats of gradients over 0.3 × 10²¹ V/m² that passed our other checks, our DFT code's and VASP's sizes differed by over a quarter at 17 of 48 sites of Ni and 12 of 44 of Ir, against 4% of all others.", "The gradients are those of the magnetic state, whose order, uneven filling of the orbitals or slight distortion can give a site a gradient or an asymmetry that the structure's symmetry forbids. Where it makes a site's atoms differ, the largest is given. An NQR line leaves out the hyperfine field of that order, which would split it."], "caution": "The crystal's structure or ground state is in some doubt; see the notes after the results.", "values": {"sites": {"Ni": {"Vzz_1e21_V_per_m2": -1.23, "asymmetry": 0.0, "Vzz_axis": "along ⟨111⟩", "isotope": "61Ni", "quadrupole_coupling_size_MHz": 4.82, "highest_NQR_line_MHz": 2.41}, "Au": {"Vzz_1e21_V_per_m2": 0.0}, "In": {"Vzz_1e21_V_per_m2": 0.0}}}, "structure": {"cell": {"a": 6.797}, "sites": [["Ni", "16e", 0.6252, 0.6252, 0.6252], ["Au", "4a", 0, 0, 0], ["In", "4c", 0.25, 0.25, 0.25]], "relaxed_in": "r²SCAN", "starting_structure": "a calculated one from the Alexandria database"}, "ground_state": {"method": "r²SCAN", "program": "our DFT code", "energy_above_hull_meV_per_atom": 112, "magnetic_order": "ferromagnetic"}, "notes_on_the_results": {"notes": ["Among the atoms of Ni, Vzz lies along 4 different directions.", "By Löwdin's projections, Ni's d orbitals hold 8.90 electrons, and dxy + dx²−y² − (dxz + dyz)/2 − dz² is +0.12, with z along the axis of Vzz. These counts move charge from anions to cations, so they compare only between sites with like neighbours, and to about 0.03 electron. A positive imbalance makes Vzz more positive, but uneven p orbitals, which aren't counted, often outweigh it.", "The remaining notes are on the crystal's structure and ground state.", "DFT often gives a metal weak moments that the real one lacks, so this one's may not be real."]}, "run_times": {"this_property": ["Our DFT code, r²SCAN single point with electric field gradients (6 atoms, 17×17×17 k-mesh, spin-polarised): 39 s on 16 vCPUs (AMD EPYC).", "Our DFT code, r²SCAN single point with electric field gradients (6 atoms, 13×13×13 k-mesh, spin-polarised): 71 s on 4 vCPUs (AMD EPYC).", "Our DFT code, r²SCAN single point (6 atoms, 10×10×10 k-mesh, spin-polarised): 46 s on 4 vCPUs (AMD EPYC).", "Together these used 18 vCPU-minutes."]}}